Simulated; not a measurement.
{"formula": "Rb2PdWS4", "space_group": "Fddd", "property": "relaxed structure and formation energy", "method": {"name": "r²SCAN+rVV10", "program": "dft"}, "notes": ["A learned potential took the relaxation's first steps, and DFT finished it. No distortion of lower symmetry was looked for, except any that an order of spins or orbitals brings, so the crystal may be unstable against one.", "The values with spin–orbit coupling rest on a further run, with no atom moved. All the others leave it out.", "The hull is built from a list of measured and predicted phases of these elements, in the same method. Most of those were relaxed by a learned potential and then loosely by DFT, which in a few left the potential's cell as it was.", "In our tests the cohesive energies of 22 transition metals missed by 0.4 eV per atom on average, and a compound carries its elements' errors in proportion.", "Our list of phases has no other structure of this formula, so none was compared."], "caution": "Some of these results are doubtful; see the notes after them.", "structure": {"origin_choice": 2, "cell": {"a": 5.584, "b": 13.299, "c": 23.324}, "sites": [["Rb", "16g", 0.125, 0.125, 0.3013], ["Pd", "8a", 0.125, 0.125, 0.125], ["W", "8b", 0.125, 0.125, 0.625], ["S", "32h", 0.0976, 0.2748, 0.8195]], "relaxed_in": "r²SCAN+rVV10", "before_relaxation": {"source": "a calculated one from the Alexandria database", "space_group": "Fddd", "origin_choice": 2, "cell": {"a": 5.645, "b": 13.741, "c": 24.025}, "sites": [["Rb", "16g", 0.125, 0.125, 0.3017], ["Pd", "8a", 0.125, 0.125, 0.125], ["W", "8b", 0.125, 0.125, 0.625], ["S", "32h", 0.0962, 0.2776, 0.8205]]}}, "values": {"formation_energy_eV_per_atom": -1.012, "energy_above_hull_meV_per_atom": 15, "cohesive_energy_eV_per_atom": 4.36, "band_gap_eV": 1.08, "gap_is_direct": false, "least_direct_gap_eV": 1.39, "density_g_per_cm3": 4.52, "volume_Å3_per_atom": 27.06, "magnetic_order": "none", "formation_energy_with_spin_orbit_eV_per_atom": -1.003, "band_gap_with_spin_orbit_eV": 1.08, "least_direct_gap_with_spin_orbit_eV": 1.37, "dimensions_of_bonding": 3, "is_polar": false, "nearest_neighbours_Å": {"W–S": 2.24, "Pd–S": 2.42, "Rb–S": 3.33}, "neighbours": {"Rb": "8 S at 3.33 to 3.62 Å", "Pd": "4 S at 2.42 Å and 2 W at 2.79 Å [PdS₄ tetrahedron, angles 100 to 115°]", "W": "4 S at 2.24 Å and 2 Pd at 2.79 Å [WS₄ tetrahedron]", "S": "1 W at 2.24 Å, 1 Pd at 2.42 Å (W–S–Pd 74°) and 4 Rb at 3.33 to 3.62 Å"}, "shortest_distances_of_other_pairs_Å": {"Rb–Pd": 3.99, "Rb–W": 3.99}, "lowest_mixture_of_other_formulas": [{"formula": "Rb2WS4", "space_group": "Pnma", "share_of_atoms": 0.795, "formation_energy_eV_per_atom": -1.167, "structure_is_from": "the Materials Project"}, {"formula": "WPd8", "space_group": "I4/mmm", "share_of_atoms": 0.102, "formation_energy_eV_per_atom": -0.112, "structure_is_from": "Alexandria"}, {"formula": "Rb2Pd3S4", "space_group": "Fddd", "share_of_atoms": 0.102, "formation_energy_eV_per_atom": -0.852, "structure_is_from": "the Materials Project"}], "energy_above_that_mixture_meV_per_atom": 15}, "notes_on_the_results": {"notes": ["Through its 4 S, Pd shares edges with 2 W. Through its 4 S, W shares edges with 2 Pd. That count leaves out Rb.", "The formation energy is relative to bcc Rb, fcc Pd (ferromagnetic in r²SCAN+rVV10, unlike the real metal; the moments lower that metal by about 10 meV per Pd atom), bcc W and orthorhombic S₈.", "No moments survive from a start with parallel spins.", "The band gap is indirect, from a point near k = (0.57, 0, 0) to Γ. The least direct gap lies at a point near k = (0.49, 0.07, 0). Here k is in the reciprocal axes of the conventional cell.", "At its size, the gap in r²SCAN+rVV10 is typically 20 to 40% too narrow, by our tests, and can be under half the real one."], "on_the_method": {"known_error": "On compounds with a large volume per atom in our tests, it missed measured formation enthalpies by 0.06 eV per atom and volumes by 1.7% on average. Its competing phases and elements may have used any of our builds. Put on one zero, their energies agreed within 0.13 meV per atom in nine of ten, but about one magnetic run in fifty ended in another state."}}, "run_times": {"relaxation_and_ground_state": ["The learned potential PET-MAD, first guess at the structure, which DFT may not use (16 atoms): 12 s on 4 vCPUs (Intel Xeon).", "r²SCAN+rVV10 single point, 2 runs (16 atoms, 20 k-points): 7 s and 15 s (spin-polarised) on 4 vCPUs (AMD EPYC).", "r²SCAN+rVV10 single point (16 atoms, 120 k-points): 8 s on 16 vCPUs (AMD EPYC).", "r²SCAN+rVV10 relaxation (16 atoms, 20 k-points, 6 steps): 26 s on 16 vCPUs (Intel Xeon).", "r²SCAN+rVV10 single point with band energies, 2 runs (16 atoms, 20 k-points): 7 s (bands at 23 k-points) and 11 s (bands at 42 k-points) on 16 vCPUs (AMD EPYC).", "r²SCAN+rVV10 single point with band energies (16 atoms, 20 k-points, bands at 15 k-points): 26 s on 4 vCPUs (Intel Xeon).", "r²SCAN+rVV10+SOC single point with band energies (16 atoms, 20 k-points, bands at 12 k-points): 10 s on 16 vCPUs (AMD EPYC).", "Together these used 21 vCPU-minutes."]}}